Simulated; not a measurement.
{"formula": "Cs3K(O2)3", "space_group": "R-3c", "property": "relaxed structure and formation energy", "method": {"name": "r²SCAN", "program": "dft", "known_error": "On oxides and halides in our tests, it missed measured formation enthalpies by 0.07 eV per atom and volumes by 1% on average. Its competing phases and elements may have used any of our builds. Put on one zero, their energies agreed within 0.13 meV per atom in nine of ten, but about one magnetic run in fifty ended in another state."}, "notes": ["The hull is built from a list of measured and predicted phases of these elements, in the same method. Most of those were relaxed by a learned potential and then loosely by DFT, which in a few left the potential's cell as it was.", "The states at the Fermi level are averaged over about 0.1 eV.", "The formation energy is relative to bcc Cs, bcc K and O₂ molecules.", "Our list of phases has no other structure of this formula, so none was compared.", "r²SCAN can give a metal moments that are too large, or that the real one lacks, and can choose the wrong order."], "caution": "Some of these results are doubtful; see the notes after them.", "structure": {"cell": {"a": 13.056, "c": 8.87}, "sites": [["Cs", "18e", 0.4465, 0, 0.25], ["K", "6b", 0, 0, 0], ["O", "36f", 0.0292, 0.1872, 0.3181]], "relaxed_in": "r²SCAN", "before_relaxation": {"source": "a calculated one from the Alexandria database", "space_group": "R-3c", "cell": {"a": 13.914, "c": 8.663}, "sites": [["Cs", "18e", 0.4635, 0, 0.25], ["K", "6b", 0, 0, 0], ["O", "36f", 0.0283, 0.1865, 0.3205]]}}, "values": {"formation_energy_eV_per_atom": -1.003, "energy_above_hull_meV_per_atom": 36, "cohesive_energy_eV_per_atom": 3.0, "band_gap_eV": 0.0, "states_at_fermi_level_per_eV_per_atom": 1.04, "unenhanced_sommerfeld_coefficient_mJ_per_K2_per_mol_of_atoms": 2.45, "density_g_per_cm3": 4.06, "volume_Å3_per_atom": 21.82, "magnetic_order": "ferromagnetic", "kind_of_order_is_decided_in_this_method": false, "net_moment_μB_per_formula_unit": 2.0, "dimensions_of_bonding": 3, "is_polar": false, "nearest_neighbours_Å": {"O–O": 1.38, "K–O": 2.79, "Cs–O": 2.88}, "neighbours": {"Cs": "10 O (6 at 2.88 to 3.07 and 4 at 3.64 to 3.87 Å) [2 more O at 4.14 Å]", "K": "6 O at 2.79 Å [KO₆ octahedron]", "O": "1 O at 1.38 Å, 1 K at 2.79 Å and 5 Cs (3 at 2.88 to 3.07 and 2 at 3.64 to 3.87 Å)"}, "shortest_distances_of_other_pairs_Å": {"Cs–K": 3.9, "Cs–Cs": 3.91}, "lowest_mixture_of_other_formulas": [{"formula": "CsO2", "space_group": "C2/c", "share_of_atoms": 0.6, "formation_energy_eV_per_atom": -0.957, "structure_is_from": "our own calculations"}, {"formula": "K2O2", "space_group": "Cmce", "share_of_atoms": 0.2, "formation_energy_eV_per_atom": -1.18, "structure_is_from": "the Materials Project"}, {"formula": "Cs2O2", "space_group": "Immm", "share_of_atoms": 0.2, "formation_energy_eV_per_atom": -1.144, "structure_is_from": "the Materials Project"}], "energy_above_that_mixture_meV_per_atom": 36}, "notes_on_the_results": {"notes": ["DFT reaches this structure both by itself and after a learned potential has taken the relaxation's first steps. No distortion of lower symmetry was looked for, except any that an order of spins or orbitals brings, so the crystal may be unstable against one.", "The relaxed crystal is itself among the listed phases, one from Alexandria.", "The magnetic order is undecided, since the lowest states are too close to rank with confidence.", "The crystal's O₂ or O₃ groups have unpaired electrons, which r²SCAN spreads into a band. The superoxides of K, Rb and Cs are really insulators (Kováčik et al., 2012, arXiv:1206.1423), and this crystal may well be one too."]}, "run_times": {"relaxation_and_ground_state": ["The learned potential PET-MAD, first guess at the structure, which DFT may not use (20 atoms): 13 s on 4 vCPUs (AMD EPYC).", "r²SCAN single point, 6 runs (20 atoms): from 11 s (54 k-points, light settings) to 41 s (54 k-points, spin-polarised, light settings) on 4 vCPUs (Intel Xeon), summing to 2.3 min.", "r²SCAN single point, 11 runs (spin-polarised): from 7 s (20 atoms, 4×4×4 k-mesh, light settings) to 1.8 min (40 atoms, 108 k-points) on 16 vCPUs, summing to 6.9 min.", "r²SCAN relaxation, 3 runs (20 atoms, spin-polarised): from 19 s (32 k-points, 7 steps) to 24 s (100 k-points, 7 steps) on 16 vCPUs (Intel Xeon), summing to 66 s.", "r²SCAN single point with band energies, 2 runs (20 atoms, 6×6×6 k-mesh, spin-polarised): 30 s (bands at 65 k-points) and 30 s (bands at 3 k-points) on 16 vCPUs (Intel Xeon).", "Together these used 2.6 vCPU-hours."]}}